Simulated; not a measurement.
{"molecule": "Ir(NH3)", "what": "The cross section and rate for the ionisation of ammineiridium by electrons, with its polarisability, in the gas", "formula": "H3IrN", "ligands": {"NH3": "ammine"}, "about": "Each species is calculated as one molecule in vacuum, in its lowest form found. Molecules are chosen to fill series, and some have never been made.", "series": ["The ions of M(NH3), in the gas", "The ions of IrL (L neutral), in the gas"], "method": {"structure": "The lowest form found of the neutral, a doublet, from starts that the learned potential OrbMol-v2 proposed. It was relaxed in ωB97X-D3(BJ), in PySCF.", "cross_section": "The binary-encounter-Bethe (BEB) model of Kim and Rudd (Phys. Rev. A 50, 3954), a formula with no fitted constant, on the binding and kinetic energies of Hartree–Fock orbitals from PySCF 2.15.1. Those are in def2-TZVP. The level with the largest share (78%) of the orbital that ωB97X-D3(BJ)'s ion lacks is moved to ωB97M-V's vertical ionisation energy, as is any that lies above that, and the others keep Hartree–Fock's energies, which are often too deep. The rates depend strongly on those levels, so they're rougher than the peak. It's the total over all the ions that a collision gives, but leaves out excitation followed by autoionisation. Orbitals of like energies are listed together. Atoms beyond Ne have that basis uncontracted, and SBKJC core potentials, after Huo and Kim (Chem. Phys. Lett. 319, 576). Ionisation from those cores is left out.", "on_G₀W₀'s_levels": "The same sum, on ωB97X-D3(BJ)'s orbitals in that basis, with their binding energies from PySCF's G₀W₀ (density-fitted, by analytic continuation), and with no level moved. Each estimates a band of the photoelectron spectrum, without spin–orbit coupling, though beyond about 20 eV a real band often breaks up into satellites. Levels that DFT puts deeper than 40 eV only keep DFT's energies, and are marked so. A level's make-up is Löwdin's, in the free atoms' orbitals. Each spin has levels of its own, which only roughly stand for the ion's multiplets.", "dipole_and_polarisability": "ωB97M-V without its VV10 term, in PySCF, with all electrons in x2c-TZVPPall and diffuse functions. The polarisability is the electronic part alone, from the dipole in small static fields."}, "checks_against_measurements": ["On 1 measured peak cross section of a transition metal's compound, BEB on Hartree–Fock's levels is off by 0.30 Å² (2.0%), but that is too few to judge. BEB on G₀W₀'s levels is off by 9.7%.", "The rates, and the cross sections away from the peak, aren't checked.", "On 23 measured first photoelectron bands of transition metals' compounds (mostly closed shells), G₀W₀ is off by a mean of 0.25 eV (2.6%) and at most 0.7 eV, which passes the limit of 5% that was set beforehand. Their deeper levels aren't checked.", "On 16 measured polarisabilities (of hydrides, halides, three metallocenes and OsO4), ωB97M-V is off by a mean of 0.31 Å³ (3.6%), which passes the limit of 6% that was set beforehand, as do its trends. It had no case like this one, so this counts as unchecked."], "doubts": ["Some of these results are doubtful; see the notes after them."], "vertical_ionisation_energy_eV": {"ωB97M-V": 6.72, "PBE0-D3(BJ)": 6.76, "r²SCAN-D4": 6.89, "B2GP-PLYP-D3(BJ)": 6.83, "CCSD(T)": 6.95}, "Hartree–Fock_orbitals_[binding_eV,kinetic_eV,electrons]": [[5.4, 12.2, 1, "moved to the ionisation energy"], [8.4, 39.5, 1], [8.6, 56.1, 1], [8.8, 56.7, 2], [9.7, 58.7, 3], [10.6, 58.7, 1], [15.9, 44.5, 2], [19.6, 36.4, 4], [33.5, 50.1, 2], [62.6, 60.3, 3], [65.7, 59.8, 3], [111.5, 45.6, 2], [425.5, 601.9, 2]], "BEB_cross_section_Å²": {"8 eV": 0.38, "10 eV": 1.34, "12 eV": 2.66, "15 eV": 4.33, "20 eV": 6.4, "30 eV": 9.02, "50 eV": 10.7, "70 eV": 10.9, "100 eV": 10.4, "200 eV": 8.12, "500 eV": 4.77, "1000 eV": 2.89}, "its_peak": {"eV": 63, "Å²": 10.9}, "BEB_rate_coefficient_for_Maxwellian_electrons_m³_per_s": {"kT = 2 eV": {"value": 1.5e-15, "with_the_methods'_highest_and_lowest_ionisation_energies": [1.4e-15, 1.5e-15]}, "kT = 3 eV": {"value": 7.2e-15, "with_the_methods'_highest_and_lowest_ionisation_energies": [6.8e-15, 7.2e-15]}, "kT = 5 eV": {"value": 3e-14, "with_the_methods'_highest_and_lowest_ionisation_energies": [2.9e-14, 3e-14]}, "kT = 10 eV": {"value": 1.1e-13, "with_the_methods'_highest_and_lowest_ionisation_energies": [1e-13, 1.1e-13]}}, "on_G₀W₀'s_levels": {"G₀W₀_levels_[binding_eV,kinetic_eV,electrons,make-up]": [[6.3, 26.2, 1, "62% Ir 6s, 35% Ir 5d"], [6.8, 54.9, 1, "99% Ir 5d"], [7.0, 55.8, 2, "97% Ir 5d"], [7.2, 32.3, 1, "51% Ir 6s, 45% Ir 5d"], [7.2, 55.6, 1, "100% Ir 5d"], [7.5, 56.6, 2, "98% Ir 5d"], [7.8, 56.7, 1, "100% Ir 5d"], [14.4, 45.3, 2, "77% N 2p"], [18.4, 37.3, 4, "66% N 2p, 29% H 1s"], [29.5, 51.1, 2, "61% N 2s, 34% H 1s"], [56.4, 60.6, 3, "100% Ir 5p", "DFT's"], [57.3, 60.4, 3, "100% Ir 5p", "DFT's"], [100.0, 46.7, 2, "99% Ir 5s", "DFT's"], [394.2, 601.4, 2, "100% N 1s", "DFT's"]], "BEB_cross_section_Å²": {"8 eV": 1.01, "10 eV": 3.08, "12 eV": 4.85, "15 eV": 6.94, "20 eV": 9.53, "30 eV": 12.5, "50 eV": 14.3, "70 eV": 14.3, "100 eV": 13.4, "200 eV": 10.3, "500 eV": 5.97, "1000 eV": 3.59}, "its_peak": {"eV": 59, "Å²": 14.4}, "BEB_rate_coefficient_for_Maxwellian_electrons_m³_per_s": {"kT = 2 eV": 3.1e-15, "kT = 3 eV": 1.3e-14, "kT = 5 eV": 4.8e-14, "kT = 10 eV": 1.6e-13}, "agreement": "Its first level, at 6.34 eV, is 6% below ωB97M-V's vertical ionisation energy without its spin–orbit shift. Its peak is 32% above that on Hartree–Fock's levels, and its rate at kT = 3 eV is 82% above theirs."}, "in_ωB97M-V": {"dipole_moment_D": 3.87, "mean_polarisability_Å³": 10.1}, "atoms_in_ωB97X-D3(BJ)_Å": "Ir 0.000 0.000 0.000; N 0.834 1.230 -1.349; H 0.152 1.903 -1.693; H 1.191 0.702 -2.143; H 1.608 1.744 -0.933", "notes_on_the_results": {"doubts": ["In the reference determinant of B2GP-PLYP-D3(BJ), Ir(NH3) is a mixture of spins (⟨S²⟩ is 0.95, against 0.75 for a pure doublet), which makes B2GP-PLYP-D3(BJ) less sure."]}, "run_times": ["ωB97X-D3(BJ) relaxations of a neutral species, with its vibrations, and its single points in four functionals and with spin–orbit coupling, and its ions at that structure, its Hartree–Fock orbitals and its dipole in small fields, in PySCF (5 atoms): 458 s on 4 vCPUs (Intel Xeon).", "ωB97X-D3(BJ) single points of a neutral and its cation, with the neutral's Hartree–Fock orbitals and G0W0 levels, in PySCF (5 atoms): 19 s on 4 vCPUs (AMD EPYC)."]}